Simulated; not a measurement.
{"fragment": "CH3", "formula": "CH3", "covered_by": "C*, 14 in the cell, or 12.5 a nm²", "face": "Mo(110)", "about": "Part of a network of reactions for the thermal atomic layer deposition of Mo on itself. The slab was cut from the crystal at rev-vdW-DF2's lattice (a = 3.149 Å), and is 6.7 Å thick, with its lowest 50% of atoms held. In rev-vdW-DF2's tests of this slab with Cl, CO and an adatom, a finer k-mesh than the energies' moved an energy of adsorption by up to 0.03 eV (1.5%), a wider cell (where the site was the same) by 0.02 eV (0.8%), and more held layers by 0.02 eV (0.9%), where the percentages are of those energies' mean size. ", "method": "Plane-wave PAW DFT in our DFT code. rev-vdW-DF2 made the structures and vibrations, from starts that learned potentials proposed, and r²SCAN+rVV10, optB88-vdW and RPBE are single points on those structures. optB88-vdW is close kin to rev-vdW-DF2, so their agreement shows little. RPBE has no dispersion, so it binds large fragments too weakly, to the slab and to each other. A star marks what is adsorbed. Energies are electronic, with no zero-point energy unless they say so. PET-MAD ran with D3 dispersion. The slab is Mo64, with its lowest 32 atoms held, in a cell of 1.12 nm² by 22.5 Å, with a dipole correction. Its k-mesh is 2×2 shifted for structures and 3×3 for energies, which are extrapolated from a Gaussian smearing of 0.2 eV. Each energy had a search for lower electronic states. rev-vdW-DF2's also tested for a magnet, and the other methods have spin only where it found one. In a bond or a structure the slab's atoms are marked (s) and the layer's (l), and z is from the slab's highest atom under the layer alone. Atoms count as bonded within 1.22 times the sum of their covalent radii plus 0.1 Å, and hollows of different stacking aren't told apart. Wavenumbers are with the slab held still, so by the reduced mass the stretch of a bond to one of its atoms is too low, by up to about half where that atom is much the lighter. The layer is held still too, so the stretch of a heavy atom's bond to one of its light atoms can be several times too low. The layer's copies are spectators, and whatever the equation names is added to them. Every structure has that same count, which stay whole on the slab but are arranged anew, and its energy is taken against the layer alone, as its own search arranged it, which needn't be the lowest way. What is added can squeeze the spectators into the rest of a small cell, which can cost more than on a wide face at this coverage. Only a metal atom that is added, bare or in a complex, may bond to spectators, and not if one of its ligands is their like. Any other bond to one counts as another species, and so as another step. Whether such a layer would form, or last at a process's temperature, isn't tested here.", "the_layer_alone_in_rev-vdW-DF2": {"copies_by_their_bonds": {"C to 5 Mo": 6, "C to 3 Mo": 5, "C to 4 Mo": 2, "C to 6 Mo": 1}, "copies_under_a_slab_atom": 5, "it_rebuilds_the_face": "It moves atoms of the slab by up to about 1.6 Å."}, "known_errors": ["Against 9 binding energies of H, O and small molecules on Ru, Rh and Ir, derived from measurements, the mean absolute error was 0.33 eV (29% of the mean size) in rev-vdW-DF2, 0.49 (43%) in r²SCAN+rVV10, 0.33 (29%) in optB88-vdW and 0.29 (25%) in RPBE. In rev-vdW-DF2, all of them were too strong. RPBE's error is mostly that of NH₃ and two alkanes, which it binds too weakly or not at all. In rev-vdW-DF2, 7 differences between them of over 0.2 eV (0.61 on average) were 25% off, and 100% had the right sign. So rev-vdW-DF2 missed our pass mark (0.2 eV and 25%, with differences under 50% off and 85% right in sign). Trends between faces are barely tested. No measured case had a halogen, a precursor or a large ligand, or was on Mo or a compound.", "That check is of clean faces. Among spectators only two values were checked, water's binding among O on Ru and CO's barrier to burning among O on Rh (with 0.44 of a layer, against the measured 0.5), and the mean absolute error was 0.18 eV (20% of the mean size) in rev-vdW-DF2, 0.33 (37%) in r²SCAN+rVV10, 0.18 (21%) in optB88-vdW and 0.27 (30%) in RPBE. These are too few for a pass.", "A lower arrangement may exist. A fragment that is no step's reactant has seldom had such a start.", "Of 161 random states and tops on covered faces, a search twice as long from another seed found one lower by over 0.1 eV for 29 (18%), by 1.12 eV at most, and only a higher one for 25. It found one for 1 of the 2 that had none.", "In 14 random cases with no spin in the narrower cells, VASP's r²SCAN+rVV10 gave the saddles' heights over their two ends within 0.008 eV of this program's on average (1.0% of their mean size), and 0.04 eV at worst."], "search": "The learned potential PET-MAD relaxed 72 starts, and then 32 changes to the lowest. Some were set aside, as two spectators came within bonding distance (25 starts); it bonded to a spectator (14 starts). Another learned potential relaxed the lowest again. DFT relaxed 2 of the proposed structures.", "reaction": "CH3(g) → CH3*", "its_energy_eV": {"covered": {"rev-vdW-DF2": -2.81, "r²SCAN+rVV10": -2.75, "optB88-vdW": -2.8, "RPBE": -2.32, "range": "0.49 eV, 18% of their mean size (0.06 eV without RPBE)", "signs": "agree"}, "clean": {"rev-vdW-DF2": -2.68, "r²SCAN+rVV10": -2.65, "optB88-vdW": -2.58, "RPBE": -2.04}}, "rise_from_the_clean_face_eV": {"rev-vdW-DF2": -0.13, "r²SCAN+rVV10": -0.1, "optB88-vdW": -0.22, "RPBE": -0.27, "range": "0.17 eV, 94% of their mean size (0.12 eV without RPBE)", "signs": "agree"}, "in_rev-vdW-DF2": {"bonded": "C to 2 Mo; H to 1 Mo", "bonded_on_the_clean_face": "C to 3 Mo", "bonds_to_the_slab_Å": {"C1–Mo(s)": [2.22, 2.48], "H2–Mo(s)": [2.13]}, "own_bonds_Å": {"C1–H2": 1.14, "C1–H3": 1.1, "C1–H4": 1.11}, "bader_charge_e": -0.48, "bader_charges_e": {"C1": -0.49, "H2": -0.04, "H3": 0.03, "H4": 0.02}, "work_function_eV": {"the_layer_alone": 4.33, "with_it": 4.39}, "wavenumbers_cm-1": "150 223 327 418 533 564 1223 1280 1369 2541 2894 2963", "to_the_nearest_spectators_Å": ["H3–C(l) 2.98", "C1–C(l) 3.26", "C1–C(l) 3.27"], "structure_Å": "C1 0.00 0.00 1.23; H2 -0.40 1.03 0.96; H3 -0.91 -0.47 1.64; H4 0.73 0.21 2.04; Mo(s) 0.98 -1.58 0.00; Mo(s) 0.47 1.00 -0.99; C(l) -3.29 -0.41 -0.14; C(l) 1.77 -0.45 -1.47; C(l) 1.99 2.14 -0.22"}, "doubts": ["Some of these results are doubtful; see the notes after them."], "notes_on_the_results": {"doubts": ["CH3*, with the layer, moves an atom of the slab by about 2.16 Å, so it doesn't simply lie on the face as that was cut.", "In rev-vdW-DF2 1 of 2 starts of CH3* didn't stay as they were. The lowest of those moved an atom of the surface by 2.2 Å, 0.05 eV below the given state, which may be short-lived."]}, "run_times": ["a search for a fragment's layers with the learned potential PET-MAD (82 atoms): 2,179 s on 16 vCPUs (AMD EPYC).", "anneals by molecular dynamics, and relaxations with a learned potential, and not DFT (78 atoms): 85 s on one shared H100.", "relaxations with a learned potential, and not DFT, 2 runs (78 to 82 atoms): 1 s each on one shared H100.", "rev-vdW-DF2 relaxation of a slab in our DFT code, 7 runs (78 to 82 atoms): 57 to 147 s each on 16 vCPUs (AMD EPYC, Intel Xeon).", "rev-vdW-DF2 single point on a slab in our DFT code, with a search for lower electronic states, 5 runs (78 to 82 atoms): 31 to 823 s each on 16 vCPUs (AMD EPYC, Intel Xeon).", "a search for a fragment's poses with the learned potential PET-MAD (68 atoms): 51 s on 16 vCPUs (AMD EPYC).", "a search for a fragment's poses among spectators with the learned potential PET-MAD (82 atoms): 510 s on 16 vCPUs (Intel Xeon).", "r²SCAN+rVV10 single point on a slab in our DFT code, with a search for lower electronic states, 3 runs (78 to 82 atoms): 105 to 267 s each on 16 vCPUs (AMD EPYC, Intel Xeon).", "optB88-vdW single point on a slab in our DFT code, with a search for lower electronic states, 3 runs (78 to 82 atoms): 38 to 186 s each on 16 vCPUs (AMD EPYC, Intel Xeon).", "RPBE single point on a slab in our DFT code, with a search for lower electronic states, 3 runs (78 to 82 atoms): 35 to 140 s each on 16 vCPUs (AMD EPYC, Intel Xeon).", "rev-vdW-DF2 force constants of an adsorbate by finite differences in our DFT code (82 atoms): 1,062 s on 16 vCPUs (Intel Xeon)."]}